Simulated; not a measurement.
{"series": "The resistivity of foreign atoms on the Hf site of Al3Hf", "what_changes": "the foreign element", "about": "These values are gathered from the members' own records, and the series may have further members that aren't given here. A pair of members is compared in the methods that have both. The methods disagree on it if two put it in opposite orders, each by more than any stated margin, and it's otherwise too close to tell if one is within that margin. Signs are counted likewise. A percentage is null where the mean size is within the margin. Agreement between methods doesn't show that they're right.", "quantities": [{"quantity": "the added resistivity in the dilute limit, in µΩ·cm per at.%, as a mean over directions", "methods_and_checks": ["The cold residual resistivity of a lone relaxed defect, by plane-wave PAW DFT, with no spin–orbit coupling. This method passed its lab check on elemental metals. The main method differed from the measured residual resistivities of 67 solutes and vacancies, in 12 elemental metals, by 30% on average, where our limit for passing is 35%. The 6 vacancies were off by a factor of 1.6 on average (5 too high), and the 12 solutes in cobalt by a factor of 1.6 on average (11 too low). The worst was a magnetic solute, too low by a factor of 4.9 in r²SCAN, but within a quarter in three other functionals. The main method differed from 6 less certain values, among them Ru's only two, by a factor of 2.3 on average. We found no measurement for Rh, Ir or a compound."], "members": [{"member": "C beside a vacancy on the Hf site", "note": "In r²SCAN it lies 0.3 eV above two separate defects, C between the sites and a vacancy on the Hf site, so it's probably only metastable against parting into those.", "r²SCAN": 32.0, "PBEsol": 32.5, "RPBE": 32.2, "LAK": 31.1}, {"member": "N bound to a vacancy on the Hf site", "r²SCAN": 35.4, "PBEsol": 35.5, "RPBE": 35.7, "LAK": 34.9}, {"member": "O bound to a vacancy on the Hf site", "r²SCAN": 36.2, "PBEsol": 36.8, "RPBE": 36.6, "LAK": 35.5}, {"member": "Cl bound to a vacancy on the Hf site", "r²SCAN": 43.3, "PBEsol": 42.8, "RPBE": 43.4, "LAK": 43.4}], "agreement": {"margin": 0.1, "all methods": {"on_each_member's_sign": {"agree": 4, "disagree": 0}, "on_each_pair's_order": {"agree": 6, "disagree": 0}}, "PBEsol against r²SCAN": {"on_each_member's_sign": {"agree": 4, "disagree": 0}, "on_each_pair's_order": {"agree": 6, "disagree": 0}, "mean_difference": 0.175, "mean_absolute_difference_as_percent_of_the_mean_size": 1.2, "mean_absolute_difference_in_changes_between_members_as_percent_of_their_mean_size": 10.7}, "RPBE against r²SCAN": {"on_each_member's_sign": {"agree": 4, "disagree": 0}, "on_each_pair's_order": {"agree": 6, "disagree": 0}, "mean_difference": 0.25, "mean_absolute_difference_as_percent_of_the_mean_size": 0.7, "mean_absolute_difference_in_changes_between_members_as_percent_of_their_mean_size": 2.9}, "LAK against r²SCAN": {"on_each_member's_sign": {"agree": 4, "disagree": 0}, "on_each_pair's_order": {"agree": 6, "disagree": 0}, "mean_difference": -0.5, "mean_absolute_difference_as_percent_of_the_mean_size": 1.5, "mean_absolute_difference_in_changes_between_members_as_percent_of_their_mean_size": 9.2}}}]}